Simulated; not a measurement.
{"formula": "RhIr2Zn8", "space_group": "Immm", "property": "optical response and colour of a metal", "method": {"name": "r²SCAN", "program": "dft", "known_error": "In our tests on 21 metals, its reflectance near 633 nm missed the measured one by 4 percentage points in the median, but by 19 to 28 in copper, TiN and AuAl₂, and in an earlier test by 38 in VN."}, "notes": ["The spectrum is that of independent particles, without local fields or spin–orbit coupling. The free electrons' damping isn't calculated, but taken as 0.1 eV. The transitions between bands are smeared by 0.1 eV, and their lifetimes, which would smooth peaks and dips, are left out.", "A reflectance is a flat surface's at normal incidence, and the colour is that of its mirror reflection in daylight. They and ε are means over polarisations. The film is free-standing and has that mean ε, and the sunlight is AM1.5G. The sphere is far smaller than the wavelength, and a value for a range is a mean over photon energy.", "The lowest plasmon is taken as the first energy at which ε₁ rises through zero with an ε₂ under 2, or under 5 if that zero is sharp. The strongest peak of energy loss can lie far higher. Over 8 eV ε₁ often grazes zero, so the plasmon can be many eV wide, and another zero could have counted. Its energy hasn't been tested against measurement."], "structure": {"cell": {"a": 4.125, "b": 6.834, "c": 11.02}, "sites": [["Rh", "2a", 0, 0, 0], ["Ir", "4i", 0, 0, 0.2865], ["Zn", "4h", 0, 0.1846, 0.5], ["Zn", "4j", 0.5, 0, 0.1421], ["Zn", "8l", 0, 0.2994, 0.1446]], "relaxed_in": "r²SCAN", "starting_structure": "a calculated one from the Alexandria database"}, "values": {"unscreened_plasma_energy_of_free_electrons_eV": 4.63, "least_unscreened_plasma_energy_over_polarisations_eV": 3.2, "polarisation_of_plasmon_and_onset": "along a", "lowest_plasmon_eV": 15.54, "interband_onset_eV": null, "reflectance_percent": {"450 nm": 53, "550 nm": 54, "633 nm": 58, "650 nm": 59}, "permittivity_at_633_nm": {"ε1": -3.4, "ε2": 19}, "interband_ε2": {"0.5 eV": 48, "0.75 eV": 30, "1 eV": 29, "1.25 eV": 27, "1.5 eV": 22, "2 eV": 18, "3 eV": 11, "5 eV": 9.6}, "plasmonic_quality_−ε1/ε2_at_633_nm": 0.17, "colour_CIELAB": {"L*": 79, "a*": 1, "b*": 3, "C*": 3}, "sunlight_absorbed_by_an_opaque_piece_percent": 41, "daylight_through_a_10_nm_film_percent": 26, "width_of_hyperbolic_range_eV": 0.0, "absorption_of_a_small_sphere_in_water_um2_per_um3": {"400 to 700 nm": 17, "700 to 1350 nm": 4.6}, "mean_interband_ε2_from_800_to_2500_nm": 30}, "ground_state": {"method": "r²SCAN", "program": "dft", "energy_above_hull_meV_per_atom": 49, "magnetic_order": "none"}, "notes_on_the_results": {"notes": ["The free electrons' plasma energy is 4.63 eV (6.2 along a, 4.0 along b and 3.2 along c). The plasmon is given for light polarised along a, where the crystal conducts best. That polarisation's ε₁ first rises through zero at 3.29 eV, but with an ε₂ of 7.9 that is too damped to count as a plasmon. The lowest zero that is sharp, or has little loss, is the plasmon at 15.54 eV.", "For light polarised along a, the ε₂ of the transitions between bands is already over 1 at 0.3 eV, the lowest energy that is looked at, so no onset is given. A clear window, in which it stays under 1 just above the plasmon, is looked for only where the plasmon lies under 5 eV.", "At 633 nm, by axis, ε is −9.3 + 12i along a, −8.0 + 30i along b and 7.3 + 16i along c. Depending on the polarisation, it reflects 65% along a, 65% along b and 45% along c, a contrast of 20 points.", "The absorption of a small sphere of it in water has no strong, clear peak between 0.5 and 5 eV, but rises to 53 μm² per μm³ by 5 eV. The sphere's plasmon needs ε₁ near −3.5 and a small ε₂.", "From 0.78 eV to 3.69 eV, ε₁ is negative for one polarisation and positive for another, and that is the widest of several such stretches. But to count as hyperbolic it has to be larger in size than ε₂ in both, and no such range is 0.05 eV wide. Within that stretch it comes nearest at 1.56 eV, where ε is −20 + 18i along a, 12 + 35i along b and 11 + 15i along c."]}, "run_times": {"this_property": ["r²SCAN single point with independent-particle optics (11 atoms, 384 k-points, 96-point k-mesh for the optics, 140 bands, k·p interpolation between the k-points): 71 s on 4 vCPUs (AMD EPYC)."]}}